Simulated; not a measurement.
{"formula": "KAl(CO3)(OH)2", "space_group": "Cmcm", "property": "Seebeck coefficient against doping and temperature", "of": {"carriers": "holes"}, "method": {"name": "Boltzmann equation at a constant relaxation time, on r²SCAN's bands with spin–orbit coupling", "program": "The DFT code and BoltzTraP2 26.3.1", "known_error": "In our only tests with gaps over 1 eV in r²SCAN, on three oxides and TiCoSb, whose gaps reach 2.2 eV, it fell short of all 14 measured coefficients, typically by a third."}, "notes": ["BoltzTraP2 interpolated the bands from 84 k-points that symmetry leaves distinct, and misses further points near the edges by about 1 meV.", "Each mass is that of one parabolic band with as many holes and the same conductivity or Seebeck coefficient.", "The values without an axis are for grains of all orientations side by side.", "While one sign of carrier conducts, the coefficient depends on how the relaxation time changes with energy, and not on its length. The second set of values has scattering in proportion to the density of states, which in doped crystals missed measurements by more, nearly always falling short, and sometimes had the wrong sign.", "Doping only moves the Fermi level in the static crystal's bands, which is crude at 10²¹ per cm³. Phonon drag and polarons are left out, and whether the crystal can be so doped or so heated isn't calculated.", "The remaining notes are on the crystal's structure and ground state.", "The gap in r²SCAN is typically 20 to 30% too narrow, by our tests."], "caution": "Some of these results are doubtful; see the notes after them.", "structure": {"cell": {"a": 6.272, "b": 11.956, "c": 5.641}, "sites": [["K", "4c", 0, 0.3419, 0.25], ["Al", "4a", 0, 0, 0], ["H", "8g", 0.2127, 0.5803, 0.25], ["C", "4c", 0, 0.788, 0.25], ["O", "4c", 0, 0.6819, 0.25], ["O", "8f", 0, 0.1584, 0.5505], ["O", "8g", 0.1998, 0.0131, 0.25]], "relaxed_in": "r²SCAN", "starting_structure": "a calculated one from the Materials Project"}, "values": {"net_doping_per_cm3": [1e+18, 1e+19, 1e+20, 1e+21], "seebeck_coefficient_microvolt_per_K": {"300 K": [683, 485, 290, 119], "600 K": [769, 571, 373, 181], "900 K": [806, 607, 409, 211]}, "seebeck_coefficient_with_scattering_by_density_of_states_microvolt_per_K": {"300 K": [615, 417, 224, 58], "600 K": [709, 511, 314, 124], "900 K": [760, 561, 363, 167]}, "seebeck_coefficient_by_axis_microvolt_per_K": {"a": {"300 K": [673, 475, 280, 105], "600 K": [763, 564, 367, 177], "900 K": [807, 609, 411, 215]}, "b": {"300 K": [683, 485, 290, 119], "600 K": [770, 572, 374, 183], "900 K": [806, 608, 409, 211]}, "c": {"300 K": [688, 490, 295, 124], "600 K": [770, 571, 374, 180], "900 K": [805, 606, 408, 210]}}, "conductivity_over_relaxation_time_1e18_per_ohm_m_s": {"300 K": [0.0057, 0.057, 0.55, 4.6], "600 K": [0.0035, 0.035, 0.34, 3.0], "900 K": [0.0023, 0.023, 0.23, 2.0]}, "conductivity_over_relaxation_time_by_axis_1e18_per_ohm_m_s": {"a": {"300 K": [0.0026, 0.026, 0.25, 1.9], "600 K": [0.0015, 0.015, 0.15, 1.2], "900 K": [0.00096, 0.0096, 0.095, 0.85]}, "b": {"300 K": [0.0078, 0.078, 0.76, 6.3], "600 K": [0.0048, 0.048, 0.48, 4.2], "900 K": [0.0032, 0.032, 0.32, 2.9]}, "c": {"300 K": [0.0066, 0.065, 0.64, 5.5], "600 K": [0.0041, 0.041, 0.41, 3.6], "900 K": [0.0027, 0.027, 0.27, 2.4]}}, "fermi_level_below_the_valence_band_top_eV": {"300 K": [-0.14, -0.08, -0.02, 0.06], "600 K": [-0.36, -0.24, -0.12, 0.01], "900 K": [-0.59, -0.42, -0.24, -0.05]}, "conductivity_mass_in_electron_masses": {"300 K": [5.0, 5.0, 5.1, 6.2], "600 K": [8.1, 8.1, 8.2, 9.4], "900 K": [12, 12, 12, 14]}, "seebeck_mass_in_electron_masses": {"300 K": [4.3, 4.4, 4.4, 4.5], "600 K": [4.2, 4.2, 4.2, 4.1], "900 K": [3.7, 3.7, 3.7, 3.5]}, "highest_power_factor_over_relaxation_time_1e10_W_per_m_K2_s": {"300 K": 6.9, "600 K": 9.8, "900 K": 9.1}, "doping_at_that_power_factor_per_cm3": {"300 K": 6e+20, "600 K": 9e+20, "900 K": 1e+21}, "seebeck_coefficient_at_that_power_factor_microvolt_per_K": {"300 K": 157, "600 K": 187, "900 K": 211}, "gap_of_these_bands_eV": 5.99}, "ground_state": {"method": "r²SCAN", "program": "dft", "energy_above_hull_meV_per_atom": 0, "magnetic_order": "none"}, "notes_on_the_results": {"notes": ["The bands have a gap of 5.99 eV, against a gap of 5.99 eV without spin–orbit coupling.", "Within 0.3 eV of their top, the valence bands have maxima at Γ (one valley), at Γ (one valley, 0.18 eV lower) and at the zone-boundary point k = (0, 0, 0.5) (one valley, 0.19 eV lower). Here k is in the reciprocal axes of the conventional cell. Valleys with a barrier of under 15 meV between them count as one.", "The highest power factor is sought among the dopings of 10¹⁷ to 10²¹ per cm³ that give the coefficient the carriers' own sign, and leave the Fermi level within 0.5 eV of the gap. At 900 K it is still rising at one of those limits."]}, "run_times": {"this_property": ["r²SCAN+SOC single point with band energies, 3 runs (20 atoms, 48 k-points): from 10 s (bands at 21 k-points) to 11 s (bands at 49 k-points) on 16 vCPUs (AMD EPYC), summing to 32 s.", "BoltzTraP2, band interpolation and Boltzmann transport (20 atoms, 11 bands, 84 irreducible k-points): 6 s on 4 vCPUs (Intel Xeon).", "BoltzTraP2, band interpolation and search for valleys (20 atoms, 11 bands, 84 irreducible k-points): 2 s on 4 vCPUs (Intel Xeon).", "Together these used 9.1 vCPU-minutes."]}}